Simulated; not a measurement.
{"formula": "MnV4Se8", "space_group": "F-43m", "property": "orbital make-up of the electronic states", "method": {"name": "r²SCAN, with Löwdin's projections of the states", "program": "our DFT code", "known_error": "In our tests on 61 crystals, our DFT code and VASP agreed within 0.05 eV on a centre and 1 point on a share nine times in ten, but another choice of orbitals often changes a share by 10 to 60% of itself, and typically moves a centre by 0.1 eV, or by 0.3 for an early metal's d and 0.7 for a metal's p."}, "notes": ["Our DFT code projects the states on free atoms' orbitals, made orthogonal by Löwdin's method, and our own script averages over energy, so counts and shares are approximate.", "A shell's centre is the mean energy of the middle 80% of its filled states, over all its element's atoms, and its marks are the means around their 10% and 90% points. Its count includes its share of the bonds, so a formally empty shell has one too.", "Energies are from the valence-band top, and states are counted down to −12 eV, or −17 for V 3d and Se 4p. A shell may have gaps between its marks, so its centre is a mean and needn't be a level. Weight in a distant band can pull a mark far out, and the centre too.", "The shares of the highest filled and the lowest empty state are means over any states that are degenerate with them. Those within 0.3 eV can differ, since a flatter band nearby can outweigh that state.", "The rest of the states lies in shells that aren't named, such as most elements' outer s, or in no orbital, as between the atoms. Most metals' empty p shells aren't projected on, so their neighbours' counts and shares take in part of that weight.", "These states are calculated without spin–orbit coupling, which would split Se 4p.", "The remaining notes are on the crystal's structure and ground state.", "r²SCAN can choose the wrong magnetic order, or give one to a crystal that really has none."], "caution": "The crystal's structure or ground state is in some doubt; see the notes after the results.", "structure": {"cell": {"a": 10.332}, "sites": [["Mn", "4a", 0, 0, 0], ["V", "16e", 0.3902, 0.3902, 0.3902], ["Se", "16e", 0.137, 0.137, 0.137], ["Se", "16e", 0.6271, 0.6271, 0.6271]], "relaxed_in": "r²SCAN", "starting_structure": "a calculated one from the Alexandria database"}, "values": {"filled_shells": {"Mn 3d": {"electrons_per_atom": 5.3, "centre_eV": -2.95, "lower_mark_eV": -4.3, "upper_mark_eV": -1.2}, "V 3d": {"electrons_per_atom": 3.7, "centre_eV": -2.07, "lower_mark_eV": -4.9, "upper_mark_eV": -0.5}, "Se 4p": {"electrons_per_atom": 4.6, "centre_eV": -3.04, "lower_mark_eV": -4.9, "upper_mark_eV": -1.2}}, "shares_within_0.3_eV_of_the_valence_band_top_percent": {"V 3d": 48, "Se 4p": 40, "Mn 3d": 9, "the rest": 4}, "shares_within_0.3_eV_of_the_conduction_band_bottom_percent": {"V 3d": 80, "Se 4p": 18, "the rest": 2}, "shares_of_the_highest_filled_state_percent": {"Se 4p": 42, "V 3d": 41, "Mn 3d": 10, "the rest": 6}, "shares_of_the_lowest_empty_state_percent": {"V 3d": 89, "Se 4p": 10}, "other_spins_edge_below_the_valence_band_top_eV": 0.59, "other_spins_edge_above_the_conduction_band_bottom_eV": 0.3, "top_and_bottom_have_opposite_spins": false}, "ground_state": {"method": "r²SCAN", "program": "our DFT code", "energy_above_hull_meV_per_atom": 0, "magnetic_order": "ferromagnetic"}, "notes_on_the_results": {"notes": ["The remaining notes are on the crystal's structure and ground state.", "Without a U, the gap in r²SCAN of a compound with moments on an open d shell can be several times too narrow."]}, "run_times": {"this_property": ["Our DFT code, r²SCAN single point with density of states (13 atoms, 5×5×5 k-mesh, 10×10×10 k-mesh for the density of states, spin-polarised): 39 s on 16 vCPUs (AMD EPYC)."]}}